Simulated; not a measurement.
{"formula": "C24H32CuN4O6", "space_group": "P-1", "property": "Bader charges", "method": {"name": "r²SCAN+rVV10, with Bader's analysis of the density", "program": "our DFT code", "known_error": "In our tests on over 100 crystals, our DFT code's and VASP's mean charges of an element differed by 0.01 e in the median, and by about 0.3 e at most, in perchlorates, where our DFT code's match a calculation with all the electrons."}, "notes": ["Sites are numbered by element in the order of the structure's list, and are given only where an element's atoms differ by 0.05 e or more.", "A Bader charge is not an oxidation state: in a salt it's usually smaller, and in an alloy it also counts how the atoms share the space.", "Our own script averages the atoms' charges, and gives any maximum of the density on a bond between two like atoms of a non-metal or metalloid to those atoms.", "The remaining notes are on the crystal's structure and ground state.", "r²SCAN binds monovalent Cu in oxides too weakly against divalent Cu and the metal, by about 0.1 eV for each Cu atom in our test against measurement. So it makes Cu₂O unstable against CuO and Cu, though the real one is stable.", "Without a U, the gap in r²SCAN+rVV10 of a compound with moments on an open d shell can be several times too narrow.", "r²SCAN+rVV10 can choose the wrong magnetic order, or give one to a crystal that really has none."], "caution": "The crystal's structure or ground state is in some doubt; see the notes after the results.", "values": {"mean_charges_e": {"N": -1.33, "H": 0.14, "Cu": 1.18, "C": 0.3, "O": -1.26}, "charges_of_unlike_sites_e": {"N1": -1.29, "N2": -1.38, "H1": -0.01, "H2": -0.01, "H3": 0.02, "H4": 0.07, "H5": -0.01, "H6": -0.01, "H7": 0.55, "H8": 0.02, "H9": 0.03, "H10": 0.63, "H11": 0.14, "H12": 0.01, "H13": 0.07, "H14": 0.08, "H15": 0.05, "H16": 0.63, "C1": 0.03, "C2": 0.39, "C3": 1.67, "C4": 0.03, "C5": 0.41, "C6": 0.0, "C7": 0.0, "C8": 1.13, "C9": 0.02, "C10": 0.0, "C11": -0.04, "C12": -0.04, "O1": -1.28, "O2": -1.23, "O3": -1.28}, "mean_basin_volumes_Å3": {"N": 13.6, "H": 5.8, "Cu": 11.7, "C": 9.1, "O": 17.5}}, "structure": {"cell": {"a": 6.704, "b": 8.859, "c": 10.928, "alpha": 76.66, "beta": 75.77, "gamma": 71.54}, "sites": [["N", "2i", 0.0175, 0.7699, 0.0504], ["N", "2i", 0.1687, 0.5103, 0.112], ["H", "2i", 0.0103, 0.7174, 0.3305], ["H", "2i", 0.091, 0.745, 0.4628], ["H", "2i", 0.0723, 0.939, 0.573], ["H", "2i", 0.0861, 0.6946, 0.7356], ["H", "2i", 0.1493, 0.4143, 0.3912], ["H", "2i", 0.2292, 0.4414, 0.5247], ["H", "2i", 0.2795, 0.3996, 0.1291], ["H", "2i", 0.2983, 0.1152, 0.4531], ["H", "2i", 0.3285, 0.864, 0.6165], ["H", "2i", 0.296, 0.1277, 0.2019], ["H", "2i", 0.3538, 0.6699, 0.002], ["H", "2i", 0.3629, 0.134, 0.5948], ["H", "2i", 0.3474, 0.7082, 0.253], ["H", "2i", 0.4413, 0.1105, 0.8795], ["H", "2i", 0.4828, 0.5802, 0.6766], ["H", "2i", 0.5305, 0.1368, 0.19], ["Cu", "1a", 0, 0, 0], ["C", "2i", 0.0442, 0.2707, 0.5681], ["C", "2i", 0.0475, 0.4649, 0.8408], ["C", "2i", 0.0739, 0.9708, 0.7586], ["C", "2i", 0.0951, 0.4256, 0.4928], ["C", "2i", 0.143, 0.3004, 0.8807], ["C", "2i", 0.1646, 0.5694, 0.7669], ["C", "2i", 0.1811, 0.963, 0.6208], ["C", "2i", 0.1988, 0.6527, 0.0482], ["C", "2i", 0.235, 0.122, 0.5547], ["C", "2i", 0.3638, 0.2362, 0.8487], ["C", "2i", 0.3839, 0.504, 0.7345], ["C", "2i", 0.4813, 0.34, 0.7748], ["O", "2i", 0.1233, 0.0052, 0.2062], ["O", "2i", 0.1966, 0.9582, 0.8366], ["O", "2i", 0.3809, 0.2016, 0.196]], "relaxed_in": "r²SCAN+rVV10", "starting_structure": "a measured one from the Crystallography Open Database"}, "ground_state": {"method": "r²SCAN+rVV10", "program": "our DFT code", "energy_above_hull_meV_per_atom": 126, "magnetic_order": "ferromagnetic", "kind_of_order_is_decided_in_this_method": false}, "notes_on_the_results": {"notes": ["The basins leave out 2% of the cell, where the density is under 0.001 electrons per bohr³.", "The remaining notes are on the crystal's structure and ground state.", "Its volume ends 6% smaller than in the measured structure from which it began. The calculation leaves out thermal and zero-point expansion.", "The magnetic order is undecided, since the lowest states are too close to rank with confidence."]}, "run_times": {"this_property": ["Our DFT code, r²SCAN+rVV10 single point with Bader charges (67 atoms, 96 k-points, spin-polarised): 3.6 min on 16 vCPUs (AMD EPYC)."]}}